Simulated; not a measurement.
{"formula": "SbHCl6", "space_group": "P-1", "property": "band gap", "method": {"name": "HSE06, without phonons or spin–orbit coupling, but for the values that name the coupling", "program": "dft", "known_error": "In our tests on 31 oxides and halides of Zn, Cd, Ga, In, Ge, Sn or Sb, HSE06's gap was nearly always narrower than the measured one, by 0.55 eV on average."}, "notes": ["HSE06's band edges were sought on its k-mesh, at points where the ground state's bands lie at or near their edges, and where its own levels pointed to a narrower gap. So a place that symmetry doesn't fix is usually taken from those bands, and is only rough.", "The change that spin–orbit coupling makes to the gap is from HSE06 made self-consistent with it.", "Coordinates of k are in the reciprocal axes of the conventional cell."], "structure": {"cell": {"a": 6.254, "b": 6.242, "c": 6.979, "alpha": 86.75, "beta": 59.88, "gamma": 59.07}, "sites": [["Sb", "1a", 0, 0, 0], ["H", "1d", 0.5, 0, 0], ["Cl", "2i", 0.1451, 0.2373, 0.754], ["Cl", "2i", 0.195, 0.0667, 0.2149], ["Cl", "2i", 0.471, 0.6168, 0.7485]], "relaxed_in": "r²SCAN+rVV10", "starting_structure": "a calculated one from the Alexandria database"}, "values": {"band_gap_eV": 3.25, "gap_type": "indirect", "valence_top_at": "near k = (0.7, 0.36, 0.35)", "conduction_bottom_at": "Γ", "least_direct_gap_eV": 3.32, "least_direct_gap_at": "Γ", "band_gap_with_spin_orbit_eV": 3.25, "least_direct_gap_with_spin_orbit_eV": 3.32}, "ground_state": {"method": "r²SCAN+rVV10", "program": "dft", "energy_above_hull_meV_per_atom": 19, "band_gap_eV": 2.32, "band_gap_with_spin_orbit_eV": 2.32, "magnetic_order": "none"}, "run_times": {"this_property": ["HSE06 single point with band energies, 2 runs (8 atoms): 7 s (3×3×3 k-mesh, bands at 1 k-point) and 22 s (60 k-points, bands at 9 k-points) on 16 vCPUs (Intel Xeon).", "HSE06+SOC single point with band energies (8 atoms, 3×3×3 k-mesh, bands at 1 k-point): 47 s on 16 vCPUs (Intel Xeon).", "Together these used 20 vCPU-minutes."]}}